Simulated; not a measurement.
{"material": "Pm-3m YPt₃(100) on P4/mbm YB₄(110)", "family": "joints between two conductors", "design": {"substrate": "YB4", "film": "YPt3", "fit": 1}, "method": "One abrupt interface between two stoichiometric slabs in vacuum, at 0 K, with the film strained to the substrate. Indices are on the axes of each space group's standard setting. Each crystal was relaxed beforehand in r²SCAN+rVV10 in VASP. The learned potential PET-MAD ranked its faces and endings, and with D3 chose the arrangement, and but for magnetic metals and some other magnets set the film's thinning and inner displacements and each slab's far face, which DFT holds as they are. r²SCAN+rVV10 in our DFT code (PAW, 480 eV, dipole correction) relaxed up to 6 Å on each side of the interface, and the same atoms of each slab alone, for up to three pairs of endings. The values are those of the pair with the highest work of separation less the cost of its two cuts, which is the potential's less what the bare slabs gain in DFT.", "check_against_measurements": {"summary": "The works were compared with published values for 30 pairs. The 6 pairs of solid elements, whose values rest on estimated surface energies, were 0.27 J/m² off (root mean square), but the 24 of a metal on a carbide, nitride or boride, mostly measured as liquid drops and then raised by 28% (the median by which the solid metals' calculated surface energies exceed their liquids' measured surface tensions), were 1.3 J/m² too high on average, and their differences hardly beat predicting none (1.15 against 1.26 J/m²). The work functions of 41 faces, nearly all of elements, were 0.31 eV off, and 0.11 eV too low on average. Works between other compounds, and the distance, are unchecked. About a fifth of the library was added after this comparison: most of its magnets, ordered alloys and semimetals, every crystal of over 24 atoms, and those with Pr, Nd or a noble gas.", "properties": {"work of separation": {"bar": "missed, with an error in a change of 1.18 J/m², against a bar of 0.45 and 1.44 for predicting no change", "least_change_taken_as_resolved": "1.45 J/m²"}, "contact potential": {"bar": "missed, with an error in a change of 0.41 eV, against a bar of 0.30 and 0.82 for predicting no change", "least_change_taken_as_resolved": "0.45 eV"}}}, "warnings": ["Nothing tests how far the two crystals would react in time, or whether this interface could be grown. Other faces, endings or oxygen contents can give very different values."], "caution": "Some of these results are doubtful; see the notes after them.", "substrate": {"formula": "YB4", "space_group": "P4/mbm", "lattice_lengths_A": [7.096, 7.096, 4.013], "face": "(110)", "cells_in_the_ending": 1, "outer_planes_before_relaxing": "Y₂B₂, B at 0.9 Å, B₂ at 1.4 Å, YB₂ at 1.8 Å", "on_the_relaxed_bare_face": "each element's outermost atom lies at a depth of 0.0 Å for Y and 0.0 Å for B", "bare_work_function_eV": 2.97}, "film": {"formula": "YPt3", "space_group": "Pm-3m", "lattice_lengths_A": [4.088, 4.088, 4.088], "face": "(100)", "cells_in_the_ending": 1, "outer_planes_before_relaxing": "Pt₂, YPt at 2.0 Å", "on_the_relaxed_bare_face": "each element's outermost atom lies at a depth of 0.0 Å for Pt and 2.0 Å for Y", "note": "The lattice lengths are the unstrained crystal's, and the bare levels the strained film's.", "bare_work_function_eV": 5.35}, "fit": "5 cells of YPt₃(100) on 2 of YB₄(110), with [010] along [001], in 80.5 Å² and 180 atoms; the film is strained by −1.8% and −1.8% in the plane and +1.9% along its normal", "values": {"work_of_separation_J_per_m2": 4.54, "shortest_distance_across_A": 2.08, "contact_potential_eV": 2.39}, "standard_errors": {}, "definitions": {"work_of_separation_J_per_m2": "The energy to part the interface into two relaxed slabs, with the film still strained.", "shortest_distance_across_A": "The shortest distance between an atom of the substrate and one of the film.", "contact_potential_eV": "The film's work function less the substrate's, on the bare faces that join."}, "search": ["the learned potential PET-MAD, with D3's dispersion, relaxed 32 placings of 4 pairs of endings, and has a work of separation of 4.77 J/m² for this one", "YB₄ ends, before relaxing and in one cell of its face, in Y₂B₂, B at 0.9 Å, B₂ at 1.4 Å, YB₂ at 1.8 Å", "YPt₃ ends, before relaxing and in one cell of its face, in Pt₂, YPt at 2.0 Å"], "other_endings": ["in the same DFT with YB₄ ending in B, B₂ at 0.6 Å, YB₂ at 0.9 Å, B₄ at 1.6 Å, which ranks 0.75 J/m² behind: contact potential +0.49 eV and work of separation 3.82 J/m², with a bare work function of 4.86 eV for YB₄ and Pt–B nearest across (its joined cell's furthest atom, of Pt, moved 0.27 Å)", "in the same DFT with YB₄ ending in B, B₂ at 0.6 Å, YB₂ at 0.9 Å, B₄ at 1.6 Å and YPt₃ ending in YPt, Pt₂ at 2.0 Å, which ranks 0.87 J/m² behind: contact potential −0.80 eV and work of separation 3.69 J/m², with a bare work function of 4.86 eV for YB₄, a bare work function of 4.06 eV for YPt₃ and Pt–B nearest across (its joined cell's furthest atom, of Y, moved 0.45 Å)"], "bonding": "shortest distance across 2.08 Å (Pt–B, the film's atom first); contacts within 1.17 times their covalent radii and 0.7 Å of both atoms' shortest: Pt–B 17.4 per nm² at 2.08–2.39 Å, Pt–Y 5.0 per nm² at 2.70–2.96 Å", "structure": {"cell_A": [[4.013, 0.0, 0.0], [0.0, 20.07, 0.0], [0.0, 0.0, 40.32]], "symbols": "B B B B B Y B B B B Y B B B B B Y Y B B B B B B B Y B B B B Y B B B B B Y Y B B B B B B B Y B B B B Y B B B B B Y Y B B B B B B B Y B B B B Y B B B B B Y Y B B B B B B B Y B B B B Y B B B B B Y Y B B B B B B B Y B B B B Y B B B B B Y Y B B Y Pt Pt Pt Y Pt Pt Pt Y Pt Pt Pt Y Pt Pt Pt Y Pt Pt Pt Y Pt Pt Pt Y Pt Pt Pt Y Pt Pt Pt Y Pt Pt Pt Y Pt Pt Pt Y Pt Pt Pt Y Pt Pt Pt Y Pt Pt Pt Y Pt Pt Pt Y Pt Pt Pt", "substrate_atoms": 120, "positions_from_the_learned_potential_A": [[2.01, 7.52, 6.89], [2.0, 4.26, 7.05], [2.01, 0.76, 7.05], [2.01, 6.0, 7.33], [2.0, 9.05, 7.34], [4.01, 2.51, 7.31], [3.2, 4.96, 8.05], [0.81, 4.96, 8.05], [0.81, 0.06, 8.05], [3.2, 0.06, 8.05], [4.01, 7.53, 8.72], [2.0, 3.93, 8.81], [2.0, 1.08, 8.81], [2.0, 5.67, 9.15], [2.0, 9.38, 9.15], [2.0, 2.51, 9.74], [4.01, 4.34, 10.56], [4.01, 0.67, 10.56], [2.0, 6.65, 10.57], [2.01, 8.4, 10.58], [2.0, 2.51, 11.47], [2.01, 9.35, 12.02], [2.01, 5.71, 12.02], [2.01, 1.08, 12.4], [2.01, 3.94, 12.4], [0.0, 7.53, 12.41], [3.2, 0.0, 13.09], [0.82, 0.0, 13.09], [0.82, 5.02, 13.09], [3.2, 5.02, 13.09], [0.0, 2.51, 13.77], [2.01, 8.96, 13.78], [2.01, 6.09, 13.78], [2.01, 0.69, 14.17], [2.01, 4.33, 14.17], [2.01, 7.53, 14.73], [0.0, 9.35, 15.6], [0.0, 5.69, 15.6], [2.0, 1.64, 15.6], [2.0, 3.4, 15.61], [2.0, 7.53, 16.49], [2.01, 4.34, 17.05], [2.01, 0.69, 17.03], [2.01, 6.1, 17.42], [2.01, 8.96, 17.42], [0.0, 2.51, 17.47], [3.2, 5.04, 18.12], [0.82, 5.04, 18.12], [0.81, 0.0, 18.11], [3.21, 0.0, 18.11], [0.0, 7.53, 18.72], [2.01, 3.95, 18.81], [2.01, 1.07, 18.79], [2.01, 5.72, 19.21], [2.01, 9.34, 19.21], [2.01, 2.49, 19.72], [0.0, 4.48, 20.61], [0.0, 0.55, 20.75], [2.01, 6.62, 20.75], [2.01, 8.44, 20.76], [2.01, 17.56, 6.89], [2.0, 14.29, 7.05], [2.01, 10.79, 7.05], [2.01, 16.03, 7.33], [2.0, 19.09, 7.34], [4.01, 12.54, 7.31], [3.2, 14.99, 8.05], [0.81, 14.99, 8.05], [0.81, 10.09, 8.05], [3.2, 10.09, 8.05], [4.01, 17.56, 8.72], [2.0, 13.97, 8.81], [2.0, 11.12, 8.81], [2.0, 15.7, 9.15], [2.0, 19.42, 9.15], [2.0, 12.54, 9.74], [4.01, 14.38, 10.56], [4.01, 10.7, 10.56], [2.0, 16.69, 10.57], [2.01, 18.44, 10.58], [2.0, 12.54, 11.47], [2.01, 19.38, 12.02], [2.01, 15.74, 12.02], [2.01, 11.11, 12.4], [2.01, 13.98, 12.4], [0.0, 17.56, 12.41], [3.2, 10.04, 13.09], [0.82, 10.04, 13.09], [0.82, 15.05, 13.09], [3.2, 15.05, 13.09], [0.0, 12.54, 13.77], [2.01, 18.99, 13.78], [2.01, 16.13, 13.78], [2.01, 10.72, 14.17], [2.01, 14.36, 14.17], [2.01, 17.56, 14.73], [0.0, 19.4, 15.59], [0.0, 15.71, 15.59], [2.0, 11.65, 15.61], [2.0, 13.42, 15.6], [2.01, 17.56, 16.48], [2.01, 14.36, 17.03], [2.01, 10.71, 17.05], [2.01, 16.11, 17.39], [2.01, 19.01, 17.39], [0.0, 12.54, 17.47], [3.2, 15.05, 18.11], [0.81, 15.05, 18.11], [0.82, 10.02, 18.12], [3.2, 10.01, 18.12], [0.0, 17.56, 18.59], [2.01, 13.98, 18.79], [2.01, 11.11, 18.81], [2.01, 15.74, 19.16], [2.01, 19.39, 19.16], [2.01, 12.56, 19.72], [0.0, 14.51, 20.74], [0.0, 10.57, 20.61], [2.01, 16.65, 20.62], [2.0, 18.47, 20.61], [4.01, 17.57, 33.43], [2.01, 15.57, 33.09], [0.0, 15.57, 31.15], [2.01, 17.58, 31.16], [0.0, 17.57, 29.06], [2.01, 15.57, 29.03], [0.0, 15.59, 27.01], [2.01, 17.57, 27.04], [0.0, 17.58, 24.4], [2.01, 15.67, 25.16], [2.01, 15.78, 22.58], [4.01, 17.57, 21.34], [4.01, 13.56, 33.43], [2.01, 11.55, 33.09], [0.0, 11.55, 31.15], [2.01, 13.56, 31.16], [0.0, 13.56, 29.06], [2.01, 11.55, 29.03], [0.0, 11.6, 26.89], [2.01, 13.55, 26.94], [0.0, 13.81, 24.6], [2.01, 11.59, 24.95], [0.0, 11.52, 23.15], [2.01, 12.53, 21.8], [4.01, 9.54, 33.43], [2.01, 7.54, 33.09], [0.0, 7.54, 31.15], [2.01, 9.55, 31.16], [0.0, 9.54, 29.06], [2.01, 7.54, 29.03], [0.0, 7.54, 27.0], [2.01, 9.56, 26.97], [0.0, 9.44, 24.89], [2.01, 7.54, 24.82], [4.01, 7.53, 21.55], [2.01, 9.55, 22.61], [4.01, 5.53, 33.43], [2.01, 3.52, 33.09], [0.0, 3.52, 31.15], [2.01, 5.53, 31.16], [0.0, 5.53, 29.06], [2.01, 3.53, 29.03], [0.0, 3.48, 26.89], [2.01, 5.52, 26.97], [0.0, 5.65, 24.88], [2.01, 3.49, 24.95], [0.0, 3.56, 23.15], [2.01, 5.52, 22.61], [4.01, 1.52, 33.43], [2.01, 19.58, 33.09], [0.0, 19.58, 31.15], [2.01, 1.52, 31.16], [0.0, 1.52, 29.06], [2.01, 19.58, 29.03], [0.0, 19.56, 27.01], [2.01, 1.52, 26.94], [4.01, 1.28, 24.63], [2.01, 19.48, 25.16], [2.0, 19.31, 22.59], [2.01, 2.53, 21.8]], "relaxed_positions_A": [[2.01, 7.52, 6.89], [2.0, 4.26, 7.05], [2.01, 0.76, 7.05], [2.01, 6.0, 7.33], [2.0, 9.05, 7.34], [4.01, 2.51, 7.31], [3.2, 4.96, 8.05], [0.81, 4.96, 8.05], [0.81, 0.06, 8.05], [3.2, 0.06, 8.05], [4.01, 7.53, 8.72], [2.0, 3.93, 8.81], [2.0, 1.08, 8.81], [2.0, 5.67, 9.15], [2.0, 9.38, 9.15], [2.0, 2.51, 9.74], [4.01, 4.34, 10.56], [4.01, 0.67, 10.56], [2.0, 6.65, 10.57], [2.01, 8.4, 10.58], [2.0, 2.51, 11.47], [2.01, 9.35, 12.02], [2.01, 5.71, 12.02], [2.01, 1.08, 12.4], [2.01, 3.94, 12.4], [0.0, 7.53, 12.41], [3.2, 0.0, 13.09], [0.82, 0.0, 13.09], [0.82, 5.02, 13.09], [3.2, 5.02, 13.09], [0.0, 2.51, 13.77], [2.01, 8.96, 13.78], [2.01, 6.09, 13.78], [2.01, 0.69, 14.17], [2.01, 4.33, 14.17], [2.01, 7.53, 14.73], [0.0, 9.37, 15.6], [0.0, 5.68, 15.61], [2.01, 1.64, 15.6], [2.01, 3.4, 15.61], [2.01, 7.53, 16.49], [2.01, 4.34, 17.04], [2.01, 0.7, 17.03], [2.01, 6.1, 17.42], [2.01, 8.95, 17.42], [0.0, 2.51, 17.45], [3.2, 5.04, 18.14], [0.82, 5.04, 18.14], [0.82, 0.01, 18.12], [3.2, 0.01, 18.12], [0.0, 7.53, 18.73], [2.01, 3.94, 18.8], [2.01, 1.08, 18.79], [2.01, 5.73, 19.23], [2.01, 9.33, 19.23], [2.01, 2.5, 19.7], [0.0, 4.5, 20.62], [0.0, 0.51, 20.78], [2.01, 6.64, 20.74], [2.01, 8.42, 20.74], [2.01, 17.56, 6.89], [2.0, 14.29, 7.05], [2.01, 10.79, 7.05], [2.01, 16.03, 7.33], [2.0, 19.09, 7.34], [4.01, 12.54, 7.31], [3.2, 14.99, 8.05], [0.81, 14.99, 8.05], [0.81, 10.09, 8.05], [3.2, 10.09, 8.05], [4.01, 17.56, 8.72], [2.0, 13.97, 8.81], [2.0, 11.12, 8.81], [2.0, 15.7, 9.15], [2.0, 19.42, 9.15], [2.0, 12.54, 9.74], [4.01, 14.38, 10.56], [4.01, 10.7, 10.56], [2.0, 16.69, 10.57], [2.01, 18.44, 10.58], [2.0, 12.54, 11.47], [2.01, 19.38, 12.02], [2.01, 15.74, 12.02], [2.01, 11.11, 12.4], [2.01, 13.98, 12.4], [0.0, 17.56, 12.41], [3.2, 10.04, 13.09], [0.82, 10.04, 13.09], [0.82, 15.05, 13.09], [3.2, 15.05, 13.09], [0.0, 12.54, 13.77], [2.01, 18.99, 13.78], [2.01, 16.13, 13.78], [2.01, 10.72, 14.17], [2.01, 14.36, 14.17], [2.01, 17.56, 14.73], [0.0, 19.41, 15.58], [0.0, 15.71, 15.58], [2.01, 11.66, 15.61], [2.01, 13.41, 15.6], [2.01, 17.56, 16.48], [2.01, 14.36, 17.03], [2.01, 10.71, 17.04], [2.01, 16.11, 17.4], [2.01, 19.01, 17.4], [0.0, 12.54, 17.46], [3.2, 15.05, 18.12], [0.82, 15.05, 18.12], [0.82, 10.02, 18.14], [3.2, 10.02, 18.14], [0.0, 17.56, 18.58], [2.01, 13.97, 18.79], [2.01, 11.12, 18.8], [2.01, 15.75, 19.17], [2.01, 19.38, 19.17], [2.01, 12.56, 19.7], [0.0, 14.55, 20.78], [0.0, 10.55, 20.62], [2.01, 16.67, 20.6], [2.01, 18.46, 20.6], [4.01, 17.57, 33.44], [2.0, 15.56, 33.1], [0.0, 15.56, 31.16], [2.01, 17.57, 31.16], [0.0, 17.57, 29.07], [2.01, 15.56, 29.04], [0.0, 15.59, 27.01], [2.01, 17.57, 27.01], [0.0, 17.57, 24.44], [2.01, 15.64, 25.16], [2.01, 15.85, 22.6], [4.01, 17.57, 21.42], [4.01, 13.56, 33.44], [2.0, 11.55, 33.1], [0.0, 11.55, 31.16], [2.01, 13.56, 31.16], [0.0, 13.56, 29.07], [2.01, 11.55, 29.04], [0.0, 11.56, 26.89], [2.01, 13.53, 26.95], [0.0, 13.76, 24.69], [2.01, 11.57, 24.92], [0.0, 11.52, 23.14], [2.01, 12.52, 21.78], [4.01, 9.54, 33.44], [2.0, 7.53, 33.1], [0.0, 7.53, 31.16], [2.01, 9.54, 31.16], [0.0, 9.54, 29.07], [2.01, 7.54, 29.04], [0.0, 7.53, 26.99], [2.01, 9.53, 26.96], [0.0, 9.43, 24.87], [2.01, 7.53, 24.73], [4.01, 7.52, 21.69], [2.01, 9.56, 22.61], [4.01, 5.53, 33.44], [2.0, 3.52, 33.1], [0.0, 3.52, 31.16], [2.01, 5.53, 31.16], [0.0, 5.53, 29.07], [2.01, 3.52, 29.04], [0.0, 3.51, 26.89], [2.01, 5.54, 26.95], [0.0, 5.64, 24.86], [2.01, 3.5, 24.92], [0.0, 3.55, 23.14], [2.01, 5.5, 22.61], [4.01, 1.51, 33.44], [2.0, 19.58, 33.1], [0.0, 19.58, 31.16], [2.01, 1.52, 31.16], [0.0, 1.51, 29.07], [2.01, 19.58, 29.04], [0.0, 19.55, 27.01], [2.01, 1.54, 26.95], [4.01, 1.31, 24.69], [2.01, 19.5, 25.16], [2.01, 19.27, 22.6], [2.01, 2.54, 21.78]], "largest_force_eV_per_A": 0.03}, "notes_on_the_results": {"warnings": ["The joined cell has rearranged, moving an atom of Pt in YPt₃ by 2.5 Å, and another search could end elsewhere."]}, "run_times": ["structure search with the learned potential PET-MAD and D3 (180 atoms): 360 s on 16 vCPUs (AMD EPYC).", "r²SCAN+rVV10 relaxation of a slab in our DFT code, 7 runs (60 to 180 atoms): 97 to 543 s each on 16 vCPUs (AMD EPYC, Intel Xeon).", "r²SCAN+rVV10 single point of a slab in our DFT code, 7 runs (60 to 180 atoms): 68 to 469 s each on 16 vCPUs (AMD EPYC, Intel Xeon)."]}